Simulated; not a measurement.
{"formula": "PtAg3", "space_group": "C2/m", "property": "orbital make-up of the electronic states", "method": {"name": "r²SCAN, with Löwdin's projections of the states", "program": "our DFT code", "known_error": "In our tests on 61 crystals, our DFT code and VASP agreed within 0.05 eV on a centre and 1 point on a share nine times in ten, but another choice of orbitals often changes a share by 10 to 60% of itself, and typically moves a centre by 0.1 eV, or by 0.3 for an early metal's d and 0.7 for a metal's p."}, "notes": ["Our DFT code projects the states on free atoms' orbitals, made orthogonal by Löwdin's method, and our own script averages over energy, so counts and shares are approximate.", "A shell's centre is the mean energy of the middle 80% of its filled states, over all its element's atoms, and its marks are the means around their 10% and 90% points. Its count includes its share of the bonds, so a formally empty shell has one too.", "Energies are from the Fermi level, and states are counted down to −12 eV. A shell may have gaps between its marks, so its centre is a mean and needn't be a level. Weight in a distant band can pull a mark far out, and the centre too.", "Densities of states are of both spins, and are converged to about 5%, except beside narrow peaks and in dips. Those at the Fermi level are averaged over about 0.1 eV, so beside a steep edge they take in its tail.", "These states are calculated without spin–orbit coupling, which would split Pt 5d."], "caution": "Some of these results are doubtful; see the notes after them.", "structure": {"cell": {"a": 9.519, "b": 2.852, "c": 4.972, "beta": 99.87}, "sites": [["Pt", "2a", 0, 0, 0], ["Ag", "2d", 0, 0.5, 0.5], ["Ag", "4i", 0.2531, 0, 0.7534]], "relaxed_in": "r²SCAN", "starting_structure": "a calculated one from the Alexandria database"}, "values": {"filled_shells": {"Pt 5d": {"electrons_per_atom": 9.3, "centre_eV": -2.38, "lower_mark_eV": -5.2, "upper_mark_eV": -0.9}, "Ag 4d": {"electrons_per_atom": 9.9, "centre_eV": -4.66, "lower_mark_eV": -6.1, "upper_mark_eV": -2.9}}, "states_at_the_fermi_level_per_eV_per_atom": 0.32, "mean_states_per_eV_per_atom_in_ranges_from_the_fermi_level": {"−1.5 to 0 eV": 0.62, "−0.3 to 0 eV": 0.32, "0 to 0.3 eV": 0.33, "0 to 1.5 eV": 0.27}, "shares_at_the_fermi_level_percent": {"Pt 5d": 32, "Ag 4d": 13, "the rest": 55}, "states_at_the_fermi_level_per_eV_per_atom_of_its_element": {"Pt 5d": 0.41, "Ag 4d": 0.054}}, "ground_state": {"method": "r²SCAN", "program": "our DFT code", "energy_above_hull_meV_per_atom": 19, "magnetic_order": "none"}, "notes_on_the_results": {"notes": ["Within 1.5 eV of the Fermi level the density of states, per eV and atom and averaged over about 0.1 eV, is highest (1.34) at the lower end of that range. Within 1.5 eV of the Fermi level it is lowest (0.24) at +1.00 eV.", "The rest of the states lies in shells that aren't named, such as most elements' outer s, or in no orbital, as between the atoms. At the Fermi level it is so large that the named shells are a poor description. Most metals' empty p shells aren't projected on, so their neighbours' counts and shares take in part of that weight."]}, "run_times": {"this_property": ["Our DFT code, r²SCAN single point with density of states (4 atoms, 1,183 k-points, 8,064-point k-mesh for the density of states): 33 s on 16 vCPUs (Intel Xeon)."]}}